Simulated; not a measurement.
{"formula": "NaAg2CrBr6", "space_group": "R3", "property": "effective masses", "method": {"name": "r²SCAN+U+rVV10 without spin–orbit coupling or phonons, as the bare bands' conductivity masses, averaged over each edge's carriers at 300 K", "program": "The DFT code and BoltzTraP2 26.3.1"}, "notes": ["A carrier's mass is the harmonic mean over directions.", "The distance to the next band is the least at one k-point, among the states within 0.1 eV of the edge.", "A density-of-states mass is that of one band with both spins which would hold as many carriers.", "The moments are held in their order, which a real crystal may have lost at 300 K. Another order, even of nearly the same energy, can halve or double a heavy mass.", "These masses can depend strongly on the U, and with the same U two codes differed by a quarter in one of our tests. Real carriers in such a crystal may hop as small polarons, which are left out.", "Coordinates of k are in the reciprocal axes of the conventional cell.", "The remaining notes are on the crystal's structure and ground state.", "In our tests on five chlorides and bromides, the gap in r²SCAN with a U was up to 1.5 eV too narrow.", "r²SCAN+U+rVV10 can choose the wrong magnetic order, or give one to a crystal that really has none."], "caution": "Some of these results are doubtful; see the notes after them.", "values": {"electron_mass_mₑ": 3.2, "electron_masses_by_direction_mₑ": {"in the ab plane": 3.2, "along c": 3.0}, "electron_density_of_states_mass_mₑ": 5.7, "effective_density_of_conduction_states_at_300_K_per_cm3": 3.4e+20, "conduction_bottom_at": "near k = (0.18, 0.24, 0.93)", "distance_to_the_next_conduction_band_of_its_spin_eV": 0.05, "distance_to_the_conduction_bottom_of_the_other_spin_eV": 1.51, "hole_mass_mₑ": 3.9, "hole_masses_by_direction_mₑ": {"in the ab plane": 4.3, "along c": 3.2}, "hole_density_of_states_mass_mₑ": 9.7, "effective_density_of_valence_states_at_300_K_per_cm3": 7.6e+20, "valence_top_at": "zone-boundary point k = (0, 0.5, 1)", "distance_to_the_next_valence_band_of_its_spin_eV": 0.0, "distance_to_the_valence_top_of_the_other_spin_eV": 0.03}, "structure": {"cell": {"a": 6.98, "c": 18.47}, "sites": [["Na", "3a", 0, 0, 0], ["Ag", "3a", 0, 0, 0.1949], ["Ag", "3a", 0, 0, 0.711], ["Cr", "3a", 0, 0, 0.5073], ["Br", "9b", 0.0454, 0.3576, 0.096], ["Br", "9b", 0.0391, 0.6604, 0.2548]], "relaxed_in": "r²SCAN+U+rVV10 (U = 1 eV on Cr)", "starting_structure": "a calculated one from the Alexandria database"}, "ground_state": {"method": "r²SCAN+U+rVV10", "program": "dft", "energy_above_hull_meV_per_atom": 48, "magnetic_order": "ferromagnetic"}, "notes_on_the_results": {"notes": ["The gap of these bands, 1.30 eV, is well under HSE06's, 2.29, but HSE06 can overstate the gaps of such compounds, so either may be the nearer."], "on_the_method": {"known_error": "We have no test on magnets or on bands as narrow as its electrons' and holes', whose masses depend strongly on the functional and the U, and whose real carriers often hop as small polarons."}}, "run_times": {"this_property": ["r²SCAN+U+rVV10 single point with band energies, 6 runs (10 atoms, 256 k-points, spin-polarised): from 12 s (bands at 1 k-point) to 31 s (bands at 320 k-points) on 16 vCPUs (AMD EPYC), summing to 2.3 min.", "BoltzTraP2, band interpolation and Boltzmann transport (10 atoms, 8 bands, 553 irreducible k-points): 7 s on 4 vCPUs (AMD EPYC).", "Together these used 37 vCPU-minutes."]}}